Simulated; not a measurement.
{"formula": "KH4F5", "space_group": "I4_1/a", "property": "spin–orbit splittings at the band edges", "method": {"name": "r²SCAN with spin–orbit coupling", "program": "dft", "known_error": "In our tests on 11 semiconductors with no atom heavier than tellurium, r²SCAN's split-off energies were typically 5% under the measured ones (in Carrier and Wei, arXiv:cond-mat/0403409), while its gaps are usually too narrow, and its spin splittings have had only one test against measurement (Sakano et al., arXiv:1205.3005)."}, "notes": ["The bands, and so the gap, were made self-consistent with spin–orbit coupling, with no atom moved.", "The crystal has an inversion, which with time reversal keeps every level twofold, so no band's spins are split.", "Coordinates of k are in the reciprocal axes of the conventional cell.", "The remaining notes are on the crystal's structure and ground state.", "The gap of a halide in r²SCAN is typically 25 to 35% too narrow, by our tests."], "caution": "The crystal's structure or ground state is in some doubt; see the notes after the results.", "structure": {"origin_choice": 2, "cell": {"a": 6.216, "c": 12.79}, "sites": [["K", "4a", 0, 0.25, 0.125], ["H", "16f", 0.1218, 0.096, 0.6885], ["F", "4b", 0, 0.25, 0.625], ["F", "16f", 0.2045, 0.4927, 0.2714]], "relaxed_in": "r²SCAN", "starting_structure": "a calculated one from the Materials Project"}, "values": {"r²SCAN_gap_without_the_coupling_eV": 8.49, "r²SCAN_gap_with_the_coupling_eV": 8.49, "valence_top_at": "zone-boundary point k = (0, 0, 1)", "conduction_bottom_at": "Γ", "valence_spin_splitting_meV": 0, "valence_spin_splitting_coefficient_α_eV_Å": 0, "conduction_spin_splitting_meV": 0, "conduction_spin_splitting_coefficient_α_eV_Å": 0}, "ground_state": {"method": "r²SCAN", "program": "dft", "energy_above_hull_meV_per_atom": 0, "magnetic_order": "none"}, "notes_on_the_results": {"notes": ["Without the coupling, neither edge is a threefold level that lies clear of the other bands, so no split-off energy is given.", "The remaining notes are on the crystal's structure and ground state.", "The crystal's relaxation moved far from the starting structure."]}, "run_times": {"this_property": ["r²SCAN+SOC single point with band energies (20 atoms, 36 k-points, with a search for the band edges over many further k-points): 9 s on 16 vCPUs (AMD EPYC)."]}}